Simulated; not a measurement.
{"material": "amorphous Hf₅₆La₃₀Si₁₄ oxide", "family": "amorphous high-κ oxides", "design": {"base": "Hf", "second": "La", "second_percent": 30, "third": "Si", "third_percent": 14, "fourth": null, "fourth_percent": 0, "nitrogen": 0}, "nominal_atomic_percent": {"Hf": 19.65, "La": 10.53, "O": 64.91, "Si": 4.91}, "method": "One cell of this glass, which learned potentials quenched from the melt and DFT then relaxed. One cell's values scatter about the glass's. Springs kept the hot anions from pairing. So fast a quench leaves more disorder than a real glass has, and the composition may really crystallise or unmix. VASP then calculated the cells in r²SCAN+rVV10 at one k-point, without spin. A cell counts as relaxed if no force is over 0.15 eV/Å. A learned potential proposes how the ions follow a strain or a field, and directions in which it slides are pinned. That can leave one cell's modulus a fifth too high. The moduli are Voigt's averages, an upper bound. Neighbours are counted within 1.32 times the cation's usual distance to its three nearest anions, and their means are over the cations. The mean bond length averages each kind of bond's median. The formation energy is from the elements' crystals and molecules, whose runs had their own cutoff and k-meshes, with no correction. The electrons' responses are plain r²SCAN's. The spectrum is of independent electrons on a finer mesh, with the empty bands raised by HSE06's shift. Tauc's line is fitted where α is 30,000 to 200,000 per cm, and no gap is given where it ends well below the cells' lowest transitions. The index is at 633 nm, from ε∞ in a finite field, with that spectrum's dispersion.", "check_against_measurements": {"summary": "Against measurements on dense films and bulk glasses of oxides and oxynitrides, this method's mean error, and its root-mean-square error in a change, were: density 1% low and 5% (45 cases); Young's modulus 18% low and 21% (29 cases); index 1% high and 3% (34 cases); dielectric constant κ 3% low and 37% (76 cases); Tauc gap 13% low and 23% (31 cases, and 1 with no value). Over amorphous materials of all sorts, they were 1% high and 2% for 50 bond lengths, and 1% high and 13% for 53 coordination numbers. No formation energy or thermal conductivity was compared.", "properties": {"density": {"bar": "met", "least_change_taken_as_resolved": "12%"}, "Young's modulus": {"bar": "missed, with an error in a change of 21% (23% among films), against a bar of 11% and 64% for predicting no change", "least_change_taken_as_resolved": "26%"}, "refractive index": {"bar": "missed, with an error in a change of 4.1% among films, against a bar of 3.5% and 19% for predicting no change", "least_change_taken_as_resolved": "7%"}, "dielectric constant κ": {"bar": "missed, with an error in a change of 37% (45% among films), against a bar of 15% and 90% for predicting no change", "least_change_taken_as_resolved": "57%"}, "Tauc gap": {"bar": "missed, with an error in a change of 23%, against a bar of 9% and 39% for predicting no change", "least_change_taken_as_resolved": "26%"}, "mean bond length": {"bar": "missed, with an error in a change of 2.7% among films, against a bar of 2% and 22% for predicting no change", "least_change_taken_as_resolved": "4%"}, "mean coordination number": {"bar": "missed, with an error in a change of 13% (15% among films), against a bar of 10% and 69% for predicting no change", "least_change_taken_as_resolved": "17%"}}}, "known_limit": "In the comparison with measurements, five of nine films with much La or Zr had a calculated κ of 1.6 to 1.8 times the measured one, though two of LaLuO₃ had a third too little. So a rise in κ that comes from adding either may not be real.", "atoms_in_the_cell": {"Hf": 19, "La": 10, "O": 63, "Si": 5}, "density_g_per_cm3": 7.51, "youngs_modulus_gpa": 108.38, "mean_coordination": 6.206, "mean_bond_length_angstrom": 2.195, "formation_energy_ev_per_atom": -3.642, "static_dielectric_constant": 17.726, "refractive_index": 2.004, "tauc_gap_ev": 5.66, "bulk_modulus_gpa": 95.131, "shear_modulus_gpa": 41.363, "electronic_dielectric_constant": 3.909, "hse06_gap_between_levels_at_gamma_ev": 5.42, "failures": [], "structure_from_the_learned_potential": {"cubic_cell_side_angstrom": 10.961, "positions_angstrom": {"Hf": [[5.98, 0.529, 9.731], [7.687, 8.949, 8.855], [8.304, 4.449, 4.279], [2.871, 10.608, 9.291], [2.757, 10.464, 4.069], [1.921, 5.772, 8.011], [4.13, 7.326, 9.777], [1.938, 3.789, 10.811], [1.348, 7.128, 0.958], [4.444, 3.361, 8.457], [2.628, 3.666, 4.968], [0.618, 0.787, 0.949], [10.435, 5.547, 6.094], [7.876, 3.441, 8.105], [2.217, 7.347, 4.809], [10.77, 4.561, 2.203], [10.419, 1.418, 4.009], [8.341, 0.036, 6.428], [6.155, 6.109, 7.524]], "La": [[0.935, 1.983, 7.269], [8.04, 2.258, 1.534], [10.487, 8.817, 3.324], [5.221, 6.417, 3.571], [7.006, 10.123, 2.884], [5.75, 2.038, 5.232], [5.082, 9.209, 6.313], [8.302, 5.921, 0.12], [0.232, 8.941, 7.088], [4.409, 2.066, 1.771]], "O": [[8.691, 4.504, 6.329], [1.184, 2.258, 4.913], [7.693, 5.367, 8.874], [1.806, 10.636, 10.87], [10.776, 4.397, 10.666], [1.447, 10.797, 7.919], [0.453, 2.062, 10.078], [0.164, 8.755, 0.783], [6.294, 1.484, 3.086], [9.119, 8.187, 10.151], [10.433, 6.394, 1.449], [0.223, 7.197, 5.22], [8.666, 8.744, 1.698], [5.373, 6.309, 0.089], [3.585, 8.896, 8.597], [8.677, 2.842, 10.125], [5.964, 7.719, 8.852], [9.797, 10.849, 0.398], [7.626, 7.617, 6.924], [4.235, 5.678, 8.444], [4.141, 3.873, 10.603], [2.416, 7.282, 6.829], [1.238, 4.579, 6.437], [8.731, 2.531, 4.094], [6.244, 1.302, 0.53], [3.029, 5.566, 4.369], [9.109, 9.077, 5.383], [3.737, 8.636, 4.351], [3.795, 2.54, 3.899], [10.219, 0.706, 5.93], [1.339, 9.451, 5.042], [0.02, 6.457, 7.845], [9.254, 10.954, 3.282], [3.233, 8.218, 0.556], [6.814, 8.19, 4.374], [1.701, 5.053, 1.423], [3.923, 0.156, 5.466], [8.765, 6.512, 4.734], [3.699, 10.536, 2.229], [6.755, 10.734, 5.234], [9.198, 9.918, 7.923], [3.987, 1.288, 8.944], [0.982, 0.183, 2.907], [5.219, 6.791, 5.955], [6.696, 4.16, 0.567], [6.39, 4.476, 4.284], [10.111, 3.338, 8.184], [10.664, 4.649, 4.161], [2.189, 2.236, 0.983], [5.998, 4.097, 7.228], [7.296, 10.102, 10.356], [8.711, 4.571, 2.194], [4.55, 10.261, 10.723], [2.264, 3.795, 8.795], [10.584, 2.456, 2.013], [5.46, 8.647, 1.845], [1.629, 7.648, 2.834], [6.578, 10.443, 7.885], [7.769, 1.874, 6.827], [3.593, 3.058, 6.602], [2.169, 6.416, 9.99], [6.233, 2.442, 9.0], [4.589, 4.654, 2.048]], "Si": [[4.232, 9.41, 1.156], [5.216, 4.776, 0.585], [9.572, 9.213, 0.423], [8.049, 7.833, 5.352], [10.221, 3.13, 9.792]]}}, "structure_relaxed_by_dft": {"cubic_cell_side_angstrom": 10.944, "positions_angstrom": {"Hf": [[5.967, 0.541, 9.693], [7.649, 8.937, 8.849], [8.294, 4.475, 4.235], [2.874, 10.594, 9.329], [2.722, 10.508, 4.099], [1.928, 5.731, 7.988], [4.155, 7.289, 9.77], [2.153, 4.054, 10.84], [1.352, 7.158, 0.986], [4.461, 3.332, 8.405], [2.613, 3.658, 4.934], [0.578, 0.821, 0.892], [10.431, 5.518, 6.075], [7.901, 3.456, 8.059], [2.209, 7.363, 4.835], [10.789, 4.518, 2.159], [10.395, 1.442, 4.014], [8.325, 0.031, 6.405], [6.124, 6.092, 7.478]], "La": [[0.951, 1.928, 7.285], [8.006, 2.277, 1.536], [10.483, 8.879, 3.357], [5.169, 6.431, 3.535], [6.986, 10.082, 2.888], [5.746, 2.036, 5.19], [5.034, 9.205, 6.329], [8.364, 5.87, 0.05], [0.21, 8.913, 7.107], [4.331, 1.974, 1.72]], "O": [[8.675, 4.496, 6.297], [1.171, 2.248, 4.921], [7.668, 5.382, 8.799], [1.876, 10.632, 0.022], [0.03, 4.204, 10.676], [1.454, 10.719, 7.957], [0.19, 1.716, 9.921], [0.142, 8.75, 0.792], [6.248, 1.455, 3.042], [9.078, 8.194, 10.144], [10.429, 6.318, 1.271], [0.221, 7.196, 5.241], [8.639, 8.672, 1.741], [5.384, 6.305, 0.125], [3.603, 8.885, 8.648], [8.68, 3.024, 10.123], [5.951, 7.696, 8.837], [9.714, 10.821, 0.496], [7.581, 7.62, 6.901], [4.228, 5.662, 8.415], [4.274, 3.866, 10.515], [2.414, 7.292, 6.86], [1.269, 4.564, 6.419], [8.685, 2.544, 4.085], [6.207, 1.404, 0.472], [3.016, 5.576, 4.371], [9.08, 9.065, 5.381], [3.705, 8.664, 4.356], [3.712, 2.453, 3.851], [10.217, 0.698, 5.936], [1.329, 9.457, 5.071], [0.032, 6.411, 7.852], [9.195, 0.002, 3.35], [3.218, 8.206, 0.542], [6.799, 8.146, 4.341], [1.737, 5.149, 1.554], [3.885, 0.181, 5.526], [8.776, 6.501, 4.737], [3.677, 10.504, 2.265], [6.714, 10.714, 5.229], [9.163, 9.894, 7.914], [3.988, 1.28, 8.927], [0.949, 0.208, 2.917], [5.176, 6.789, 5.921], [6.756, 4.195, 0.634], [6.375, 4.505, 4.213], [10.141, 3.363, 8.15], [10.677, 4.637, 4.136], [2.098, 2.357, 0.839], [5.999, 4.084, 7.168], [7.259, 10.096, 10.36], [8.743, 4.588, 2.193], [4.551, 10.288, 10.763], [2.28, 3.766, 8.805], [10.546, 2.435, 2.024], [5.418, 8.603, 1.862], [1.601, 7.679, 2.86], [6.558, 10.429, 7.876], [7.778, 1.874, 6.796], [3.594, 3.059, 6.556], [2.207, 6.289, 10.042], [6.26, 2.426, 8.927], [4.508, 4.584, 1.99]], "Si": [[4.203, 9.391, 1.173], [5.267, 4.758, 0.594], [9.518, 9.185, 0.462], [8.03, 7.814, 5.334], [10.257, 3.05, 9.755]]}}, "run_times": ["melt and quench on the learned potential PET-MAD-S 1.6 (with VASP's single points, to correct its pressure), 6 runs (97 to 102 atoms): 4,746 to 8,978 s each on 4 vCPUs (Intel Xeon).", "r²SCAN+rVV10 relaxation in VASP, 6 runs (97 to 102 atoms): 597 to 1,633 s each on 16 vCPUs (AMD EPYC, Intel Xeon).", "r²SCAN response to a field in VASP, 4 runs (97 to 102 atoms): 1,773 to 4,221 s each on 16 vCPUs (AMD EPYC, Intel Xeon).", "r²SCAN+rVV10 force constants in VASP, 4 runs (97 to 102 atoms): 975 to 2,017 s each on 16 vCPUs (AMD EPYC).", "r²SCAN+rVV10 elastic constants in VASP, 6 runs (97 to 102 atoms): 1,821 to 9,295 s each on 16 vCPUs (AMD EPYC, Intel Xeon).", "HSE06 levels in VASP, 4 runs (97 to 102 atoms): 374 to 515 s each on 16 vCPUs (AMD EPYC, Intel Xeon).", "r²SCAN optical spectrum in VASP, 4 runs (97 to 102 atoms): 1,276 to 1,718 s each on 16 vCPUs (AMD EPYC)."]}